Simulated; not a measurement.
{"formula": "Cu4AuZn", "space_group": "P2_1/m", "property": "optical response and colour of a metal", "method": {"name": "r²SCAN", "program": "dft", "known_error": "In our tests on 21 metals, its reflectance near 633 nm missed the measured one by 4 percentage points in the median, but by 19 to 28 in copper, TiN and AuAl₂, and in an earlier test by 38 in VN."}, "notes": ["The spectrum is that of independent particles, without local fields or spin–orbit coupling. The free electrons' damping isn't calculated, but taken as 0.1 eV. The transitions between bands are smeared by 0.1 eV, and their lifetimes, which would smooth peaks and dips, are left out.", "A reflectance is a flat surface's at normal incidence, and the colour is that of its mirror reflection in daylight. They and ε are means over polarisations. The film is free-standing and has that mean ε, and the sunlight is AM1.5G. The sphere is far smaller than the wavelength, and a value for a range is a mean over photon energy.", "r²SCAN puts the filled d bands of Cu too high, so any transitions from them begin too low, in a true metal by some tenths of an eV.", "The lowest plasmon is taken as the first energy at which ε₁ rises through zero with an ε₂ under 2, or under 5 if that zero is sharp."], "values": {"unscreened_plasma_energy_of_free_electrons_eV": 7.76, "least_unscreened_plasma_energy_over_polarisations_eV": 6.94, "polarisation_of_plasmon_and_onset": "in the direction in which the crystal conducts best", "lowest_plasmon_eV": null, "interband_onset_eV": null, "reflectance_percent": {"450 nm": 61, "550 nm": 72, "633 nm": 80, "650 nm": 82}, "permittivity_at_633_nm": {"ε1": -16, "ε2": 9.3}, "interband_ε2": {"0.5 eV": 58, "0.75 eV": 21, "1 eV": 15, "1.25 eV": 19, "1.5 eV": 19, "2 eV": 8.5, "3 eV": 6.8, "5 eV": 5.6}, "plasmonic_quality_−ε1/ε2_at_633_nm": 1.8, "colour_CIELAB": {"L*": 88, "a*": 2, "b*": 9, "C*": 9}, "sunlight_absorbed_by_an_opaque_piece_percent": 21, "daylight_through_a_10_nm_film_percent": 35, "width_of_hyperbolic_range_eV": 0.0, "absorption_of_a_small_sphere_in_water_um2_per_um3": {"400 to 700 nm": 23, "700 to 1350 nm": 2.0}, "mean_interband_ε2_from_800_to_2500_nm": 22}, "structure": {"cell": {"a": 4.57, "b": 4.278, "c": 7.872, "beta": 90.39}, "sites": [["Cu", "2e", 0.1588, 0.25, 0.0011], ["Cu", "2e", 0.1675, 0.25, 0.3395], ["Cu", "2e", 0.661, 0.25, 0.5065], ["Cu", "2e", 0.6843, 0.25, 0.8271], ["Au", "2e", 0.6612, 0.25, 0.1668], ["Zn", "2e", 0.1615, 0.25, 0.6585]], "relaxed_in": "r²SCAN", "starting_structure": "a calculated one from the Alexandria database"}, "ground_state": {"method": "r²SCAN", "program": "dft", "energy_above_hull_meV_per_atom": 9, "magnetic_order": "none"}, "notes_on_the_results": {"notes": ["The free electrons' plasma energy is 7.76 eV (8.7 along b, 7.6 at 10° from a and 6.9 at 11° from c). The plasmon is given for light polarised in the direction in which the crystal conducts best. That polarisation's ε₁ first rises through zero at 9.77 eV, but with an ε₂ of 2.3 that is too damped to count as a plasmon. With such a loss a zero counts only if its width is under a fifth of its energy, and this one's width is more than that energy. That polarisation has no plasmon up to 22 eV.", "Up to 8 eV, the mean ε₂ of the transitions between bands has a local peak of 23 at 1.4 eV. For light polarised in the direction in which the crystal conducts best, the ε₂ of the transitions between bands is already over 1 at 0.3 eV, the lowest energy that is looked at, so no onset is given.", "The absorption of a small sphere of it in water has no strong, clear peak between 0.5 and 5 eV, but rises to 86 μm² per μm³ by 5 eV. The sphere's plasmon needs ε₁ near −3.5 and a small ε₂.", "From 7.63 eV to 8 eV, the highest that is looked at, ε₁ is negative for one polarisation and positive for another. But to count as hyperbolic it has to be larger in size than ε₂ in both, and no such range is 0.05 eV wide. Within that stretch it comes nearest at 7.96 eV, where ε is −0.39 + 3.3i along b and 0.11 + 3.2i at 37° from a."]}, "run_times": {"this_property": ["r²SCAN single point with independent-particle optics (12 atoms, 392 k-points, 196-point k-mesh for the optics, 161 bands, k·p interpolation between the k-points): 65 s on 16 vCPUs (Intel Xeon)."]}}